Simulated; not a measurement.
{"formula": "SrSeO4", "space_group": "P2_1/c", "property": "relaxed structure and ground state", "method": {"name": "vdW-DF-cx", "program": "VASP 6.6.1", "in_general": "The crystal is relaxed with density functional theory in VASP, a plane-wave PAW code, using vdW-DF-cx, a nonlocal van der Waals functional, with spin. DFT starts from a learned potential's guess (PET-MAD or PET-OMat) where that lies near the starting structure, and from the starting structure too where the guess goes far. A few collinear magnetic orders are tried wherever a moment survives, and the relaxation keeps the starting symmetry unless such an order lowers it. All this is at 0 K, for perfectly ordered crystals, without zero-point energy, spin–orbit coupling or a Hubbard U. VASP gives the energies, forces and stresses, and our own optimiser moves the atoms and the cell, with the stress corrected for the finite cutoff."}, "structure": {"cell": {"a": 6.865, "b": 7.358, "c": 8.666, "beta": 127.04}, "sites": [["Sr", "4e", 0.1776, 0.1568, 0.2792], ["Se", "4e", 0.3095, 0.6652, 0.1937], ["O", "4e", 0.1138, 0.6601, 0.6134], ["O", "4e", 0.1903, 0.5036, 0.2483], ["O", "4e", 0.3305, 0.6108, 0.0172], ["O", "4e", 0.405, 0.2154, 0.1222]], "relaxed_in": "vdW-DF-cx", "starting_structure": "a measured one from the Crystallography Open Database", "before_relaxation": {"space_group": "P2_1/c", "cell": {"a": 6.874, "b": 7.34, "c": 8.656, "beta": 127.08}, "sites": [["Sr", "4e", 0.1779, 0.1577, 0.2792], ["Se", "4e", 0.3078, 0.6651, 0.1936], ["O", "4e", 0.1158, 0.6625, 0.6154], ["O", "4e", 0.1932, 0.5052, 0.2484], ["O", "4e", 0.3257, 0.6094, 0.0192], ["O", "4e", 0.412, 0.2167, 0.1248]]}}, "values": {"volume_Å3_per_atom": 14.56, "density_g_per_cm3": 4.38, "formation_energy_eV_per_atom": -1.769, "band_gap_eV": 3.69, "least_direct_gap_eV": 3.71, "magnetic_order": "none"}, "measured": ["Measured at an unlisted temperature: a = 6.874 Å, b = 7.340 Å, c = 8.656 Å and β = 127.08° (Effenberger and Pertlik, Zeitschrift für Kristallographie, 1986; COD 9014342). The relaxed volume is 0.3% larger. In the measured cell, the relaxed fractional coordinates put every atom within 0.05 Å of its measured place."], "notes_on_the_results": {"notes": ["Relaxed SrSeO₄: space group P2_1/c, 24 atoms in the primitive cell, 14.56 Å³ per atom, 4.38 g/cm³", "Neighbours: Sr has 9 O at 2.56 to 2.99 Å [1 more O at 3.30 Å]. Se has 4 O (1 at 1.66, 2 at 1.67 and 1 at 1.68 Å) [SeO₄ tetrahedron, angles 103 to 115°]. O1 has 1 Se at 1.68 Å and 3 Sr (1 at 2.63, 1 at 2.72 and 1 at 2.99 Å). O2 has 1 Se at 1.67 Å and 2 Sr at 2.57 and 2.64 Å. O3 has 1 Se at 1.67 Å and 2 Sr at 2.57 and 2.73 Å. O4 has 1 Se at 1.66 Å and 2 Sr at 2.56 and 2.65 Å.", "Formation energy: −1.769 eV per atom, from fcc Sr (space group Fm-3m), trigonal Se (space group P3_121) and O₂ molecules.", "Magnetism: no moments survive from a start with parallel spins.", "Band gap (vdW-DF-cx): 3.69 eV, indirect, from the zone-boundary point k = (0.5, 0, 0) to Γ. The least direct gap is 3.71 eV, at Γ. Here k is in the reciprocal axes of the conventional cell."]}, "run_times": {"this_calculation": ["The learned potential PET-MAD, first guess at the structure, which DFT may not use (24 atoms): 9 s on 4 vCPUs (Intel Xeon).", "VASP, vdW-DF-cx single point, 2 runs (24 atoms): 2.2 min (60 k-points) and 2.2 min (16 k-points, spin-polarised, light settings) on 32 vCPUs (AMD EPYC).", "The learned potential PET-OMat, finite-difference Hessian to precondition DFT's relaxation (24 atoms): 18 s on 4 vCPUs (AMD EPYC).", "VASP, vdW-DF-cx relaxation (24 atoms, 16 k-points, 5 steps): 4.0 min on 32 vCPUs (AMD EPYC).", "VASP, vdW-DF-cx single point with band energies (24 atoms, 36 k-points, bands at 109 k-points): 4.8 min on 32 vCPUs (AMD EPYC).", "Together these used 7.0 vCPU-hours."]}}